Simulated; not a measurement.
{"material": "amorphous Al₅₇Si₂₀B₁₆Sr₇ oxide", "family": "silicate glasses and oxynitrides", "design": {"base": "Al", "second": "B", "second_percent": 16, "third": "Si", "third_percent": 20, "fourth": "Sr", "fourth_percent": 7, "nitrogen": 0}, "nominal_atomic_percent": {"Al": 22.22, "B": 6.24, "O": 61.01, "Si": 7.8, "Sr": 2.73}, "method": "One cell of this glass, which learned potentials quenched from the melt and DFT then relaxed. One cell's values scatter about the glass's. Springs kept the hot anions from pairing. So fast a quench leaves more disorder than a real glass has, and the composition may really crystallise or unmix. VASP then calculated the cells in r²SCAN+rVV10 at one k-point, without spin. A learned potential proposes how the ions follow a strain or a field, and directions in which it slides are pinned. That can leave one cell's modulus a fifth too high. The moduli are Voigt's averages, an upper bound. Neighbours are counted within 1.32 times the cation's usual distance to its three nearest anions, and their means are over the cations. The mean bond length averages each kind of bond's median. The formation energy is from the elements' crystals and molecules, with no correction. The electrons' responses are plain r²SCAN's. The spectrum is of independent electrons on a finer mesh, with the empty bands raised by HSE06's shift. Tauc's line is fitted where α is 30,000 to 200,000 per cm, and no gap is given where it ends well below the cells' lowest transitions. The index is at 633 nm, from ε∞ in a finite field, with that spectrum's dispersion.", "check_against_measurements": {"summary": "Against measurements on dense films and bulk glasses of oxides and oxynitrides, this method's mean error, and its root-mean-square error in a change, were: density 1% low and 5% (45 cases); Young's modulus 18% low and 21% (29 cases); index 1% high and 3% (34 cases); dielectric constant κ 3% low and 37% (76 cases); Tauc gap 13% low and 23% (31 cases, and 1 with no value). Over amorphous materials of all sorts, they were 1% high and 2% for 50 bond lengths, and 1% high and 13% for 53 coordination numbers. No formation energy or thermal conductivity was compared.", "properties": {"density": {"bar": "met", "least_change_taken_as_resolved": "12%"}, "Young's modulus": {"bar": "missed, with an error in a change of 21% (23% among films), against a bar of 11% and 64% for predicting no change", "least_change_taken_as_resolved": "26%"}, "refractive index": {"bar": "missed, with an error in a change of 4.1% among films, against a bar of 3.5% and 19% for predicting no change", "least_change_taken_as_resolved": "7%"}, "dielectric constant κ": {"bar": "missed, with an error in a change of 37% (45% among films), against a bar of 15% and 90% for predicting no change", "least_change_taken_as_resolved": "45%"}, "Tauc gap": {"bar": "missed, with an error in a change of 23%, against a bar of 9% and 39% for predicting no change", "least_change_taken_as_resolved": "26%"}, "mean bond length": {"bar": "missed, with an error in a change of 2.7% among films, against a bar of 2% and 22% for predicting no change", "least_change_taken_as_resolved": "4%"}, "mean coordination number": {"bar": "missed, with an error in a change of 13% (15% among films), against a bar of 10% and 69% for predicting no change", "least_change_taken_as_resolved": "17%"}}}, "atoms_in_the_cell": {"Al": 22, "B": 6, "O": 59, "Si": 7, "Sr": 3}, "density_g_per_cm3": 3.102, "youngs_modulus_gpa": 108.217, "mean_coordination": 4.474, "mean_bond_length_angstrom": 1.83, "formation_energy_ev_per_atom": -3.092, "static_dielectric_constant": 8.037, "refractive_index": 1.636, "tauc_gap_ev": 6.499, "bulk_modulus_gpa": 78.892, "shear_modulus_gpa": 42.559, "electronic_dielectric_constant": 2.642, "hse06_gap_between_levels_at_gamma_ev": 6.134, "failures": [], "structure_from_the_learned_potential": {"cubic_cell_side_angstrom": 10.364, "positions_angstrom": {"Al": [[2.558, 4.908, 3.539], [0.083, 4.343, 8.154], [9.124, 1.866, 7.178], [8.51, 4.607, 6.015], [0.383, 9.907, 2.284], [1.93, 7.851, 3.815], [8.164, 5.228, 1.667], [1.419, 1.319, 3.814], [5.693, 9.381, 3.782], [7.148, 6.298, 4.036], [9.576, 7.659, 1.893], [2.446, 0.457, 0.712], [0.242, 9.899, 5.675], [4.152, 2.082, 4.497], [0.063, 1.619, 9.945], [5.143, 1.272, 2.022], [5.291, 4.322, 2.275], [8.486, 9.795, 0.166], [1.941, 0.991, 7.187], [1.772, 7.97, 6.946], [0.923, 9.517, 9.17], [5.573, 4.346, 6.652]], "B": [[0.417, 6.033, 5.286], [7.577, 2.049, 0.563], [8.048, 8.765, 5.142], [3.35, 8.072, 10.336], [4.493, 6.947, 3.169], [4.38, 1.785, 7.172]], "O": [[3.063, 2.559, 7.378], [5.775, 7.35, 3.382], [4.194, 5.57, 3.055], [5.841, 9.492, 7.635], [3.926, 1.353, 0.733], [2.608, 1.333, 5.026], [1.569, 6.148, 4.358], [9.709, 5.311, 4.91], [1.013, 7.671, 8.727], [10.219, 6.842, 0.496], [4.722, 8.104, 0.017], [0.548, 6.781, 6.4], [7.772, 0.941, 7.772], [5.646, 9.714, 1.896], [1.782, 4.598, 2.035], [6.085, 4.535, 8.301], [4.503, 2.906, 2.893], [0.261, 1.225, 6.404], [4.834, 8.971, 5.246], [9.412, 4.049, 1.686], [0.644, 0.075, 0.552], [1.021, 2.632, 0.657], [7.386, 8.324, 0.208], [3.481, 8.118, 7.317], [2.691, 6.869, 0.125], [7.725, 7.446, 5.28], [7.525, 5.449, 0.067], [7.275, 2.912, 9.943], [0.731, 8.19, 2.628], [1.221, 9.628, 7.351], [5.186, 0.784, 3.773], [2.946, 3.768, 4.806], [3.756, 0.417, 6.975], [3.923, 4.966, 6.821], [6.822, 1.903, 1.699], [5.04, 2.542, 6.058], [6.859, 4.81, 2.849], [9.494, 9.55, 9.142], [3.491, 7.823, 3.083], [2.056, 0.33, 2.475], [6.799, 5.054, 5.533], [1.593, 1.019, 9.012], [8.458, 6.637, 2.705], [5.222, 4.316, 0.51], [9.899, 2.689, 8.584], [7.408, 9.612, 4.279], [2.634, 9.234, 10.167], [8.474, 2.872, 5.909], [1.116, 5.058, 9.393], [9.092, 9.36, 1.783], [1.232, 4.188, 6.822], [6.453, 0.068, 9.94], [9.042, 9.215, 5.986], [5.231, 1.703, 8.287], [8.738, 1.274, 0.399], [0.008, 0.21, 3.958], [0.507, 2.691, 3.286], [1.613, 8.784, 5.211], [9.002, 5.129, 7.609]], "Si": [[1.151, 6.577, 9.939], [6.516, 4.36, 9.824], [4.465, 9.249, 6.748], [2.745, 3.953, 6.43], [6.361, 0.518, 8.344], [0.547, 3.547, 1.917], [5.969, 9.042, 0.442]], "Sr": [[8.254, 1.621, 3.807], [8.63, 7.537, 7.925], [3.133, 3.46, 9.915]]}}, "structure_relaxed_by_dft": {"cubic_cell_side_angstrom": 10.334, "positions_angstrom": {"Al": [[2.555, 4.897, 3.52], [0.07, 4.332, 8.13], [9.106, 1.862, 7.149], [8.48, 4.602, 5.991], [0.374, 9.886, 2.281], [1.932, 7.839, 3.794], [8.139, 5.222, 1.651], [1.405, 1.317, 3.82], [5.671, 9.342, 3.772], [7.127, 6.278, 4.022], [9.532, 7.648, 1.892], [2.438, 0.458, 0.708], [0.244, 9.864, 5.666], [4.13, 2.074, 4.484], [0.059, 1.6, 9.912], [5.132, 1.266, 2.021], [5.269, 4.311, 2.256], [8.459, 9.782, 0.163], [1.947, 0.988, 7.153], [1.766, 7.943, 6.931], [0.931, 9.49, 9.145], [5.55, 4.336, 6.611]], "B": [[0.42, 6.018, 5.272], [7.562, 2.056, 0.567], [8.016, 8.739, 5.14], [3.349, 8.036, 10.314], [4.483, 6.94, 3.138], [4.371, 1.78, 7.158]], "O": [[3.054, 2.559, 7.358], [5.766, 7.341, 3.36], [4.18, 5.56, 3.033], [5.833, 9.458, 7.631], [3.923, 1.341, 0.731], [2.593, 1.319, 5.038], [1.579, 6.137, 4.348], [9.679, 5.303, 4.887], [1.01, 7.648, 8.714], [10.183, 6.813, 0.511], [4.723, 8.066, 0.017], [0.548, 6.759, 6.393], [7.752, 0.943, 7.734], [5.649, 9.679, 1.894], [1.777, 4.587, 2.019], [6.063, 4.513, 8.255], [4.487, 2.897, 2.885], [0.267, 1.224, 6.381], [4.823, 8.921, 5.24], [9.381, 4.039, 1.659], [0.642, 0.054, 0.55], [1.026, 2.604, 0.658], [7.39, 8.28, 0.198], [3.471, 8.084, 7.325], [2.684, 6.835, 0.141], [7.69, 7.419, 5.278], [7.5, 5.45, 0.052], [7.254, 2.906, 9.906], [0.719, 8.171, 2.624], [1.221, 9.6, 7.331], [5.141, 0.766, 3.764], [2.928, 3.746, 4.781], [3.751, 0.408, 6.967], [3.904, 4.964, 6.782], [6.801, 1.907, 1.701], [5.032, 2.535, 6.035], [6.835, 4.797, 2.827], [9.471, 9.559, 9.102], [3.485, 7.825, 3.047], [2.043, 0.346, 2.474], [6.774, 5.037, 5.494], [1.603, 1.014, 8.988], [8.426, 6.621, 2.701], [5.2, 4.303, 0.495], [9.873, 2.676, 8.557], [7.378, 9.592, 4.275], [2.639, 9.203, 10.141], [8.46, 2.87, 5.884], [1.107, 5.034, 9.368], [9.05, 9.348, 1.787], [1.211, 4.177, 6.795], [6.473, 0.062, 9.923], [9.015, 9.188, 5.983], [5.217, 1.7, 8.281], [8.727, 1.284, 0.412], [10.334, 0.205, 3.954], [0.494, 2.684, 3.281], [1.614, 8.758, 5.196], [8.962, 5.121, 7.588]], "Si": [[1.144, 6.55, 9.922], [6.496, 4.353, 9.778], [4.457, 9.21, 6.742], [2.725, 3.946, 6.405], [6.353, 0.522, 8.328], [0.542, 3.534, 1.904], [5.971, 8.994, 0.448]], "Sr": [[8.223, 1.614, 3.797], [8.573, 7.524, 7.918], [3.128, 3.438, 9.876]]}}, "run_times": ["melt and quench on the learned potential PET-MAD-S 1.6 (with VASP's single points, to correct its pressure), 6 runs (97 to 103 atoms): 5,912 to 9,178 s each on 4 vCPUs (AMD EPYC).", "r²SCAN+rVV10 relaxation in VASP, 6 runs (97 to 103 atoms): 288 to 457 s each on 16 vCPUs (AMD EPYC).", "r²SCAN response to a field in VASP, 4 runs (97 to 103 atoms): 968 to 1,192 s each on 16 vCPUs (AMD EPYC).", "r²SCAN+rVV10 force constants in VASP, 4 runs (97 to 103 atoms): 389 to 598 s each on 16 vCPUs (AMD EPYC, Intel Xeon).", "r²SCAN+rVV10 elastic constants in VASP, 6 runs (97 to 103 atoms): 592 to 907 s each on 16 vCPUs (AMD EPYC, Intel Xeon).", "HSE06 levels in VASP, 4 runs (97 to 103 atoms): 109 to 136 s each on 16 vCPUs (AMD EPYC).", "r²SCAN optical spectrum in VASP, 4 runs (97 to 103 atoms): 486 to 820 s each on 16 vCPUs (AMD EPYC)."]}